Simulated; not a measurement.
{"material": "amorphous Sn₆₇Ge₁₈Zn₉Al₆ oxide", "nominal_atomic_percent": {"Al": 2.08, "Ge": 6.25, "O": 65.28, "Sn": 23.26, "Zn": 3.12}, "how_its_cells_were_made": "The learned potential PET-MAD-S 1.6 cooled 6 melts of about 99 atoms (starting temperature 2900 to 3700 K) at 63 to 82 K/ps, with its pressure corrected to DFT's, to 45% of their starting temperature, and then to 300 K in a few ps. VASP, in r²SCAN+rVV10 without spin, then relaxed each glass's atoms and volume at 0 K. Springs kept the hot anions from pairing. So fast a quench leaves more disorder than a real glass has, and the composition may really crystallise or unmix.", "cell": "Number 1 of 6. One cell's values scatter about the glass's.", "atoms_in_the_cell": {"Al": 2, "Ge": 6, "O": 64, "Sn": 23, "Zn": 3}, "structure": {"method": "A learned potential's quench, last relaxed in r²SCAN+rVV10 by our DFT code.", "cubic_cell_side_angstrom": 10.709, "positions_angstrom": {"Al": [[10.7, 8.84, 1.24], [8.26, 8.16, 0.73]], "Ge": [[0.95, 6.47, 5.51], [9.71, 9.21, 8.8], [5.91, 10.24, 0.19], [3.31, 8.77, 4.62], [4.48, 4.39, 1.1], [1.39, 0.41, 9.37]], "O": [[8.31, 9.75, 7.92], [10.29, 0.27, 9.64], [4.12, 4.23, 5.66], [1.59, 1.24, 7.91], [8.42, 4.05, 1.97], [6.02, 9.11, 6.73], [0.46, 9.25, 7.85], [8.05, 9.24, 4.75], [1.47, 7.89, 0.99], [6.59, 4.51, 4.9], [3.67, 3.09, 1.93], [2.94, 3.94, 10.35], [10.63, 2.97, 0.23], [0.69, 4.0, 8.11], [5.4, 0.58, 9.6], [6.25, 6.18, 8.89], [4.55, 9.02, 0.62], [4.91, 9.78, 4.26], [5.78, 4.15, 10.7], [3.33, 6.88, 8.99], [9.26, 3.7, 4.72], [7.55, 9.67, 0.12], [9.25, 8.7, 2.21], [5.73, 8.7, 9.16], [1.2, 2.32, 2.92], [2.09, 7.86, 5.83], [3.22, 0.43, 2.35], [4.0, 1.83, 4.7], [9.81, 8.61, 10.47], [3.86, 6.11, 0.91], [4.29, 1.7, 7.27], [3.0, 8.29, 2.95], [10.65, 9.66, 4.8], [2.18, 9.55, 9.77], [3.07, 5.37, 3.57], [6.69, 7.19, 0.78], [0.81, 10.22, 1.92], [7.78, 2.29, 9.52], [1.1, 4.72, 5.44], [7.16, 6.89, 6.17], [6.09, 7.02, 3.43], [1.08, 4.82, 1.74], [6.52, 2.02, 3.93], [3.45, 9.82, 7.25], [1.35, 2.05, 5.41], [2.38, 10.34, 4.81], [9.95, 6.89, 5.84], [5.6, 4.73, 2.5], [2.09, 1.13, 0.08], [0.48, 5.83, 10.06], [9.08, 4.58, 7.09], [9.61, 1.58, 6.94], [8.78, 4.8, 9.77], [6.61, 3.5, 7.44], [8.99, 7.41, 8.48], [8.84, 1.2, 1.79], [0.68, 6.97, 3.73], [6.01, 0.57, 1.59], [8.57, 6.36, 3.72], [4.45, 7.46, 5.28], [1.16, 6.49, 7.63], [6.62, 1.01, 6.47], [9.58, 1.16, 4.24], [8.97, 6.48, 1.14]], "Sn": [[2.11, 5.15, 9.05], [2.1, 6.51, 2.3], [9.17, 1.59, 10.68], [4.9, 5.59, 4.38], [5.35, 10.69, 7.74], [9.6, 8.11, 4.11], [10.0, 4.84, 0.77], [8.4, 2.45, 3.3], [2.74, 0.92, 6.32], [6.96, 4.25, 9.19], [10.61, 3.18, 6.3], [8.31, 5.38, 5.43], [7.3, 5.82, 2.22], [4.94, 0.88, 3.19], [5.55, 2.76, 5.83], [7.1, 7.88, 7.92], [2.23, 8.32, 7.93], [0.72, 0.53, 3.72], [5.02, 7.21, 10.29], [6.29, 8.4, 4.89], [10.03, 5.7, 8.41], [2.72, 9.66, 1.2], [1.84, 2.82, 1.11]], "Zn": [[7.89, 1.89, 7.62], [9.08, 10.69, 5.79], [2.49, 3.53, 4.34]]}}, "density": {"method": "The volume that VASP's r²SCAN+rVV10 gave after the learned potential's quench.", "known_error": "It was 4% from the measured density (root mean square) in 45 oxide glasses and dense films.", "g_per_cm3": 6.0}, "thermal_conductivity": {"method": "Calculated by the harmonic theory of Allen and Feldman, in r²SCAN+rVV10 without spin, by our plane-wave PAW DFT code. That relaxed the cell's atoms again at its volume, to 0.003 eV/Å, and found its force constants by perturbation theory, at 500 eV and Γ. They were interpolated to 4×4×4 wavevectors, with the long-ranged forces of the Born charges. A mode's diffusivity sums its couplings to the others by the heat flux, and we gave that sum's delta function a Gaussian's standard deviation of 1.1 meV, which is four spacings of the lower half of the modes. The modes have Bose–Einstein statistics, and the structure is frozen at every temperature. Anharmonicity, the long free paths of sound waves, any electrons' heat and a film's interfaces are left out.", "known_error": "It usually reads low, and it failed its check on films. For about 55 bulk oxide glasses at room temperature, it gave a median 0.8 of the measured value, and 0.65 to 1.1 for eight in ten. About a quarter of those were measured as diffusivities, which we multiplied by our own heat capacities. For 19 oxide and nitride films the median was 0.8 too, but that range was 0.5 to 1.6, and it predicted the changes between one laboratory's films no better than assuming none. In–Zn and In–Ga–Zn oxides read 0.45 to 0.75, and no oxide of Hf or Zr could be checked. Other temperatures are nearly unchecked, and the cold values can be much lower still, as Si₃N₄'s was at 100 K.", "at_300_k_w_per_m_k": 0.804, "along_x_y_and_z_at_300_k_w_per_m_k": [0.846, 0.753, 0.811], "by_temperature_w_per_m_k": {"100 K": 0.432, "150 K": 0.581, "200 K": 0.683, "250 K": 0.754, "300 K": 0.804, "400 K": 0.865, "500 K": 0.9, "600 K": 0.92}}, "dielectric_response": {"method": "Perturbation theory in r²SCAN+rVV10 by our DFT code, on a shifted 2×2×2 mesh, with the ions' part from the harmonic modes at Γ. One soft mode can dominate that part in a cell.", "known_error": "These weren't themselves checked against measurements. In 356 oxide cells both constants were a median 2% above those of a method in VASP, whose static constant erred by about 25% against measured oxides. That one was 1.6 to 1.8 times too high for five of nine films with much La or Zr, and only 0.4 to 0.6 of the four highest measured constants, those of Nb₂O₅, SrTa₂O₆, LaLuO₃ and a bismuth borate.", "electronic_dielectric_constant": 4.07, "static_dielectric_constant": 14.2, "mean_born_charges_e": {"Al": 2.88, "Ge": 3.7, "O": -2.02, "Sn": 4.1, "Zn": 2.33}}, "run_times": ["r²SCAN+rVV10 relaxation, perturbation theory with a field and Allen–Feldman sums in our DFT code (98 atoms): 644 s on 16 vCPUs (AMD EPYC)."]}